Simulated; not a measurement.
{"formula": "Al17O21N3", "space_group": "P1", "property": "point defect", "of": {"defect": "C on N's site", "site": ["N", "1a", 0.4823, 0.2355, 0.5063]}, "method": {"name": "HSE06 supercell at one k-point, with the atoms held where r²SCAN left them after a search in PBEsol, and corrected for its size", "program": "VASP 6.6.1, with our DFT code for the band gap and the permittivities, and pydefect 0.10.1 for the correction"}, "notes": ["Only the nearest neighbours are listed, so longer bonds may be left out.", "The remaining notes are on the crystal's structure and ground state.", "The gap in r²SCAN is typically 20 to 30% too narrow, by our tests."], "caution": "Some of these results are doubtful; see the notes after them.", "structure": {"cell": {"a": 5.656, "b": 7.923, "c": 9.643, "alpha": 66.24, "beta": 73, "gamma": 89.6}, "sites": [["Al", "1a", 0, 0, 0], ["Al", "1a", 0.0035, 0.9971, 0.5058], ["Al", "1a", 0.0824, 0.7012, 0.8335], ["Al", "1a", 0.1705, 0.1707, 0.6706], ["Al", "1a", 0.1809, 0.6571, 0.1637], ["Al", "1a", 0.2632, 0.6252, 0.5082], ["Al", "1a", 0.3358, 0.3366, 0.8489], ["Al", "1a", 0.3517, 0.3309, 0.3306], ["Al", "1a", 0.419, 0.0327, 0.1677], ["Al", "1a", 0.5026, 0.9963, 0.5072], ["Al", "1a", 0.5951, 0.9652, 0.8413], ["Al", "1a", 0.6521, 0.6619, 0.6833], ["Al", "1a", 0.6692, 0.6589, 0.1627], ["Al", "1a", 0.744, 0.3687, 0.505], ["Al", "1a", 0.8243, 0.3295, 0.8465], ["Al", "1a", 0.8287, 0.8228, 0.3447], ["Al", "1a", 0.9233, 0.294, 0.1779], ["O", "1a", 0.0096, 0.2475, 0.0021], ["O", "1a", 0.0145, 0.2391, 0.5029], ["O", "1a", 0.1456, 0.904, 0.1723], ["O", "1a", 0.1682, 0.4164, 0.1891], ["O", "1a", 0.1678, 0.4046, 0.6833], ["O", "1a", 0.1694, 0.9242, 0.6612], ["O", "1a", 0.3206, 0.089, 0.843], ["O", "1a", 0.3272, 0.0814, 0.3427], ["O", "1a", 0.338, 0.5754, 0.8327], ["O", "1a", 0.3429, 0.5828, 0.3256], ["O", "1a", 0.4944, 0.7577, 0.0202], ["O", "1a", 0.504, 0.2407, 0.9958], ["O", "1a", 0.6619, 0.4175, 0.6837], ["O", "1a", 0.6679, 0.4205, 0.1813], ["O", "1a", 0.6804, 0.9111, 0.6662], ["O", "1a", 0.6897, 0.9046, 0.1726], ["O", "1a", 0.8415, 0.0676, 0.3468], ["O", "1a", 0.8399, 0.5764, 0.8219], ["O", "1a", 0.8477, 0.5951, 0.326], ["O", "1a", 0.9982, 0.7589, 0.5003], ["O", "1a", 1.0001, 0.7455, 0.0138], ["N", "1a", 0.4823, 0.2355, 0.5063], ["N", "1a", 0.5239, 0.7585, 0.506], ["N", "1a", 0.8615, 0.0944, 0.8359]], "relaxed_in": "r²SCAN", "starting_structure": "a calculated one from the Materials Project"}, "values": {"host_band_gap_eV": 5.87, "stable_charges": [3, 2, 1, 0, -1], "transition_levels": [{"charges": "+3/+2", "above_valence_band_eV": 0.25, "below_conduction_band_eV": 5.62}, {"charges": "+2/+1", "above_valence_band_eV": 1.17, "below_conduction_band_eV": 4.7}, {"charges": "+1/0", "above_valence_band_eV": 1.46, "below_conduction_band_eV": 4.41}, {"charges": "0/-1", "above_valence_band_eV": 2.87, "below_conduction_band_eV": 3.0}]}, "ground_state": {"method": "r²SCAN", "program": "our DFT code", "energy_above_hull_meV_per_atom": 52, "magnetic_order": "none"}, "notes_on_the_results": {"notes": ["Charges from +3 to −1 were calculated, in a supercell of 82 atoms whose images lie 9.6 Å apart. There, at one mean-value k-point, away from Γ, VASP relaxed 18 defect structures with PBEsol, and then, with r²SCAN, the best at each charge that the defect held. A relaxation stops, often at its first step in the second functional, once it is predicted to gain under 4 meV more in the first or 8 meV in the second, and that gain is counted. One that runs out of steps may have up to 50 meV left. The size correction (after Kumagai and Oba) uses a static permittivity of 8.9 to 9.5 by axis. Of three sites it is on the one that is lowest at a charge of −1, by 0.13 and 0.32 eV in PBEsol. Its other charges were started only there, and on another site its levels may differ.", "VASP then ran HSE06 on five of the defect's structures and on the perfect cell, with the atoms held. Those are the states that were stable in r²SCAN or might become so, and the hybrid hasn't tested any other charge. The valence-band top is the perfect cell's highest level, moved by r²SCAN's step from its k-point to the true top, and the gap of 5.9 eV is HSE06's by our DFT code.", "As the Fermi level rises through the gap, the defect's charge goes from +3 to +2, then +1, then 0, then −1. (+3/+2) lies 0.25 eV above the valence-band top and 5.62 eV below the conduction-band bottom. (+2/+1) lies 1.17 eV above the valence-band top and 4.70 eV below the conduction-band bottom. (+1/0) lies 1.46 eV above the valence-band top and 4.41 eV below the conduction-band bottom. (0/−1) lies 2.87 eV above the valence-band top and 3.00 eV below the conduction-band bottom.", "Counting from the valence-band top, the study from r²SCAN's energies, in the same gap, has (+3/+2) at 0.08 eV; (+2/+1) at 1.24 eV; (+1/0) at 1.42 eV; (0/−1) at 3.08 eV.", "At a charge of −1, it has 4 Al at 1.83 to 1.92 Å, where N had 4 Al at 1.82 to 1.92 Å. At a charge of 0, with one unpaired electron and 59% of the atoms' spin on one C, it has 4 Al at 1.87 to 2.01 Å, where N had 4 Al at 1.82 to 1.92 Å. At a charge of +1, it has 4 Al at 1.89 to 2.31 Å and 1 O at 1.90 Å, where N had 4 Al at 1.82 to 1.92 Å, and lies 0.4 Å off the site. At a charge of +2, with one unpaired electron and 70% of the atoms' spin on one C, it has 1 O at 1.60 Å and 2 Al at 1.93 to 2.02 Å, where N had 4 Al at 1.82 to 1.92 Å (of which 2 Al are now 2.15 to 2.65 Å away), and lies 0.6 Å off the site. At a charge of +3, it has 2 O at 1.55 to 1.59 Å and 1 Al at 1.98 Å, where N had 4 Al at 1.82 to 1.92 Å (of which 3 Al are now 2.13 to 3.16 Å away), and lies 1.1 Å off the site.", "That near the valence-band top, and at so high a charge, (+3/+2) may not lie in the gap at all, given the error of the correction for the cell's size.", "In the study in r²SCAN, the last hole at a charge of +3 and +2 is bound hardly more deeply, if at all, than one that traps itself in the perfect crystal, which gains 1.18 eV with its self-interaction avoided. So it may belong or pass to the host, and those charges may not be stable. HSE06 often makes so wide a gap too narrow, by a few tenths of an eV or, in the widest, by over 2 eV, so levels may lie further from one edge or both than is given, and one just inside the true gap may be missed."], "on_the_method": {"known_error": "Only two deep acceptors' levels were checked, which were 0.06 and 0.13 eV deeper than measured."}}, "run_times": {"this_property": ["Our DFT code, r²SCAN single point (41 atoms, 36 k-points): 31 s on 4 vCPUs (Intel Xeon 6975P-C).", "Our DFT code, HSE06 single point with band energies (41 atoms, 16 k-points, bands at 2 k-points): 3.2 min on 16 vCPUs (AMD EPYC).", "Our DFT code, r²SCAN single point with band energies (41 atoms, 54 k-points, bands at 4 k-points): 38 s on 4 vCPUs (AMD EPYC 9R45).", "Our DFT code, r²SCAN DFPT Γ-point phonons, permittivity and Born charges with their ground state (41 atoms, 36 k-points, further k-points of its own for the field's response): 2.4 min on 16 vCPUs (AMD EPYC).", "pydefect, finite-size charge corrections, 23 runs: 2 to 3 s each on 4 vCPUs, summing to 56 s.", "Its runs, timed or not, include those on the perfect crystal, and the semilocal search for the defect's structures."]}}